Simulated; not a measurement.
{"formula": "YCuZnP2", "space_group": "P3m1", "property": "Raman spectrum", "method": {"name": "harmonic modes at Γ, from force constants, Born charges and Raman tensors by perturbation theory in r²SCAN, with Placzek's formula for a powder's areas at 532 nm and 300 K, off resonance", "program": "The DFT code, with our own scripts for the modes, their symmetries and their areas", "known_error": "In our tests on 40 insulators, half of 110 measured Raman lines were met within 1.4%, and nine in ten within 7%."}, "notes": ["Strongest means of largest area. Widths aren't calculated, and a narrow line may stand taller.", "Only a few kinds of bond are examined in naming a mode's motion, so it may also stretch others.", "Copper's filled 3d levels lie too high in r²SCAN, which often makes the gap far too narrow, so the electrons' response may be several times too large.", "Stability away from Γ wasn't calculated."], "caution": "Some of these results are doubtful; see the notes after them.", "values": {"lines_allowed_by_symmetry": 8, "strongest_line_cm-1": null, "strongest_line_percent_of_area": null, "strongest_line_efficiency_1e-9_per_cm_per_sr": null, "total_efficiency_1e-9_per_cm_per_sr": null, "lines": [{"frequency_cm-1": 86, "symmetry": "E", "area_percent_of_strongest": null, "kinetic_energy_and_motion": "Zn 46%, Cu 37%, P 16%"}, {"frequency_cm-1": 118, "symmetry": "A1", "area_percent_of_strongest": null, "kinetic_energy_and_motion": "Cu 72%, Zn 20%"}, {"frequency_cm-1": 128, "symmetry": "E", "area_percent_of_strongest": null, "kinetic_energy_and_motion": "Y 58%, Cu 30%"}, {"frequency_cm-1": 198, "symmetry": "A1", "area_percent_of_strongest": null, "kinetic_energy_and_motion": "Zn 51%, Y 37%"}, {"frequency_cm-1": 235, "symmetry": "A1", "area_percent_of_strongest": null, "kinetic_energy_and_motion": "P 71%, Y 27%"}, {"frequency_cm-1": 264, "symmetry": "E", "area_percent_of_strongest": null, "kinetic_energy_and_motion": "P 77%; stretches Zn–P and Cu–P"}, {"frequency_cm-1": 289, "symmetry": "E", "area_percent_of_strongest": null, "kinetic_energy_and_motion": "P 84%; stretches Cu–P and Zn–P"}, {"frequency_cm-1": 340, "symmetry": "A1", "area_percent_of_strongest": null, "kinetic_energy_and_motion": "P 96%; stretches Zn–P"}], "optical_modes_by_where_symmetry_allows_them": {"Raman and infrared": "4A1 + 4E"}, "mean_electronic_permittivity": 15.59}, "structure": {"cell": {"a": 3.954, "c": 6.54}, "sites": [["Y", "1a", 0, 0, 0], ["Cu", "1b", "1/3", "2/3", 0.3443], ["Zn", "1c", "2/3", "1/3", 0.6078], ["P", "1b", "1/3", "2/3", 0.7277], ["P", "1c", "2/3", "1/3", 0.2415]], "relaxed_in": "r²SCAN", "starting_structure": "a calculated one from the Materials Project"}, "ground_state": {"method": "r²SCAN", "program": "dft", "energy_above_hull_meV_per_atom": 0, "magnetic_order": "none"}, "notes_on_the_results": {"notes": ["In r²SCAN the crystal has almost no gap, so any laser would be in resonance. So the lines' areas are unsettled, and nothing that rests on them counts as a value.", "By the unsettled areas, the line of largest area, at 86 cm⁻¹ and of symmetry E, has an efficiency of 27169 × 10⁻⁹ per cm and steradian, and 46% of the area of all the transverse lines. Together, they have 59259 × 10⁻⁹ per cm and steradian.", "For the three strongest lines by the unsettled areas, the sites with at least 15% of the kinetic energy are: Zn (46%) and Cu (37%) in the E line at 86 cm⁻¹; Zn (51%) and Y (37%) in the A1 line at 198 cm⁻¹; P2 (72%) and P1 (25%) in the A1 line at 340 cm⁻¹. An element's sites are numbered in the structure's order.", "With a least direct gap of only 0.94 eV in r²SCAN, the Raman strengths are rough, and in our test a gap of 1.2 eV gave ZnO the wrong strongest line. They grow fast as a gap narrows, so any error in the gap shows in them, and a laser of 2.33 eV that is near the real gap, or above it, gives other strengths, by resonance.", "Polar modes are given at their transverse frequencies, with only the Raman area that is scattered within about 15 cm⁻¹ of those. Their longitudinal and oblique waves scatter at other frequencies, up to 349 cm⁻¹, and are left out of the lines, the total and the shares.", "The remaining notes are on the crystal's structure and ground state.", "In r²SCAN, a gap as narrow as this crystal's is often half the real one, or less."]}, "run_times": {"this_property": ["r²SCAN DFPT Γ-point phonons, permittivity and Born charges with their ground state (5 atoms, 288 k-points, 1,944-point k-mesh for the density and further k-points of its own for the field's response): 45 s on 16 vCPUs (AMD EPYC).", "r²SCAN DFPT Raman tensors and χ⁽²⁾ with their ground state (5 atoms, 144 k-points, 3,179-point k-mesh for the density and further k-points of its own for the field's response): 4.0 min on 16 vCPUs (AMD EPYC).", "Together these used 77 vCPU-minutes."]}}